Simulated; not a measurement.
{"formula": "Nb5Ir4Au", "space_group": "P4/mmm", "property": "optical response and colour of a metal", "method": {"name": "r²SCAN", "program": "dft", "known_error": "In our tests on 21 metals, its reflectance near 633 nm missed the measured one by 4 percentage points in the median, but by 19 to 28 in copper, TiN and AuAl₂, and in an earlier test by 38 in VN."}, "notes": ["The spectrum is that of independent particles, without local fields or spin–orbit coupling. The free electrons' damping isn't calculated, but taken as 0.1 eV. The transitions between bands are smeared by 0.1 eV, and their lifetimes, which would smooth peaks and dips, are left out.", "A reflectance is a flat surface's at normal incidence, and the colour is that of its mirror reflection in daylight. They and ε are means over polarisations. The film is free-standing and has that mean ε, and the sunlight is AM1.5G. The sphere is far smaller than the wavelength, and a value for a range is a mean over photon energy. The dip is the lowest clear local minimum from 390 to 750 nm, and its place is only rough.", "The lowest plasmon is taken as the first energy at which ε₁ rises through zero with an ε₂ under 2, or under 5 if that zero is sharp. The strongest peak of energy loss can lie far higher. Over 8 eV ε₁ often grazes zero, so the plasmon can be many eV wide, and another zero could have counted. Its energy hasn't been tested against measurement."], "values": {"unscreened_plasma_energy_of_free_electrons_eV": 6.23, "least_unscreened_plasma_energy_over_polarisations_eV": 4.8, "polarisation_of_plasmon_and_onset": "across c", "lowest_plasmon_eV": 13.22, "interband_onset_eV": null, "reflectance_percent": {"450 nm": 57, "550 nm": 57, "633 nm": 52, "650 nm": 51}, "permittivity_at_633_nm": {"ε1": 9.5, "ε2": 23}, "dip_in_reflectance": {"wavelength_nm": 720, "reflectance_percent": 49}, "interband_ε2": {"0.5 eV": 88, "0.75 eV": 48, "1 eV": 33, "1.25 eV": 21, "1.5 eV": 16, "2 eV": 24, "3 eV": 22, "5 eV": 13}, "colour_CIELAB": {"L*": 80, "a*": -3, "b*": -1, "C*": 3}, "sunlight_absorbed_by_an_opaque_piece_percent": 36, "daylight_through_a_10_nm_film_percent": 15, "width_of_hyperbolic_range_eV": 0.0, "absorption_of_a_small_sphere_in_water_um2_per_um3": {"400 to 700 nm": 9.7, "700 to 1350 nm": 5.7}, "mean_interband_ε2_from_800_to_2500_nm": 36}, "structure": {"cell": {"a": 2.858, "c": 19.777}, "sites": [["Nb", "1a", 0, 0, 0], ["Nb", "2g", 0, 0, 0.1958], ["Nb", "2g", 0, 0, 0.3902], ["Ir", "2h", 0.5, 0.5, 0.0972], ["Ir", "2h", 0.5, 0.5, 0.2946], ["Au", "1d", 0.5, 0.5, 0.5]], "relaxed_in": "r²SCAN", "starting_structure": "a calculated one from the Alexandria database"}, "ground_state": {"method": "r²SCAN", "program": "dft", "energy_above_hull_meV_per_atom": 9, "magnetic_order": "none"}, "notes_on_the_results": {"notes": ["The free electrons' plasma energy is 6.23 eV (6.8 across c and 4.8 along c). The plasmon is given for light polarised across c, where the crystal conducts best. That polarisation's ε₁ first rises through zero at 1.65 eV, but with an ε₂ of 17 that is too damped to count as a plasmon. The lowest zero that is sharp, or has little loss, is the plasmon at 13.22 eV.", "Up to 8 eV, the mean ε₂ of the transitions between bands has a local peak of 30 at 2.3 eV. For light polarised across c, the ε₂ of the transitions between bands is already over 1 at 0.3 eV, the lowest energy that is looked at, so no onset is given. A clear window, in which it stays under 1 just above the plasmon, is looked for only where the plasmon lies under 5 eV.", "At 633 nm, depending on the polarisation, it reflects 53% across c and 49% along c, a contrast of 4 points.", "Between 0.5 and 5 eV, a small sphere of it in water absorbs with its most prominent peak at 1.60 eV, where its cross-section for each volume is 9.9 μm² per μm³ and ε is −3.0 + 17i for the polarisation that absorbs most. By 5 eV that cross-section has risen further, to 42. The sphere's plasmon needs ε₁ near −3.5 and a small ε₂.", "From 2.39 eV to 3.83 eV, ε₁ is negative for one polarisation and positive for another, and that is the widest of several such stretches. But to count as hyperbolic it has to be larger in size than ε₂ in both, and no such range is 0.05 eV wide. Within that stretch it comes nearest at 3.15 eV, where ε is −5.3 + 23i across c and 4.5 + 19i along c."]}, "run_times": {"this_property": ["r²SCAN single point with independent-particle optics (10 atoms, 484 k-points, 242-point k-mesh for the optics, 174 bands, k·p interpolation between the k-points): 1.9 min on 4 vCPUs (AMD EPYC)."]}}